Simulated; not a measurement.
{"formula": "C2H3N5O2", "space_group": "P2_12_12_1", "property": "orbital make-up of the electronic states", "method": {"name": "r²SCAN+rVV10, with Löwdin's projections of the states", "program": "our DFT code", "known_error": "In our tests on 61 crystals, our DFT code and VASP agreed within 0.05 eV on a centre and 1 point on a share nine times in ten, but another choice of orbitals often changes a share by 10 to 60% of itself, and typically moves a centre by 0.1 eV, or by 0.3 for an early metal's d and 0.7 for a metal's p."}, "notes": ["Our DFT code projects the states on free atoms' orbitals, made orthogonal by Löwdin's method, and our own script averages over energy, so counts and shares are approximate.", "A shell's centre is the mean energy of the middle 80% of its filled states, over all its element's atoms, and its marks are the means around their 10% and 90% points. Its count includes its share of the bonds, so a formally empty shell has one too.", "Energies are from the valence-band top, and states are counted down to −12 eV. A shell may have gaps between its marks, so its centre is a mean and needn't be a level. Weight in a distant band can pull a mark far out, and the centre too.", "The shares of the highest filled and the lowest empty state are means over any states that are degenerate with them. Those within 0.3 eV can differ, since a flatter band nearby can outweigh that state.", "The rest of the states lies in shells that aren't named, such as most elements' outer s, or in no orbital, as between the atoms.", "The remaining notes are on the crystal's structure and ground state.", "In a crystal of molecules, the gap in r²SCAN+rVV10 was typically 35 to 45% narrower than by G₀W₀ in our tests."], "caution": "Some of these results are doubtful; see the notes after them.", "values": {"filled_shells": {"C 2p": {"electrons_per_atom": 2.5, "centre_eV": -5.71, "lower_mark_eV": -10.4, "upper_mark_eV": -1.4}, "H 1s": {"electrons_per_atom": 0.6, "centre_eV": -7.33, "lower_mark_eV": -10.5, "upper_mark_eV": -5.5}, "O 2p": {"electrons_per_atom": 4.5, "centre_eV": -2.77, "lower_mark_eV": -7.9, "upper_mark_eV": -0.5}, "N 2p": {"electrons_per_atom": 2.9, "centre_eV": -5.13, "lower_mark_eV": -9.9, "upper_mark_eV": -0.9}}, "shares_within_0.3_eV_of_the_valence_band_top_percent": {"N 2p": 60, "O 2p": 32, "C 2p": 6, "the rest": 2}, "shares_within_0.3_eV_of_the_conduction_band_bottom_percent": {"N 2p": 47, "O 2p": 27, "C 2p": 21, "the rest": 5}, "shares_of_the_highest_filled_state_percent": {"N 2p": 60, "O 2p": 33, "C 2p": 5, "the rest": 2}, "shares_of_the_lowest_empty_state_percent": {"N 2p": 46, "O 2p": 25, "C 2p": 24, "the rest": 6}}, "structure": {"cell": {"a": 3.406, "b": 9.293, "c": 13.967}, "sites": [["C", "4a", 0.0615, 0.1982, 0.3955], ["C", "4a", 0.2031, 0.0064, 0.844], ["H", "4a", 0.0215, 0.8102, 0.1044], ["H", "4a", 0.0733, 0.0905, 0.8007], ["H", "4a", 0.1972, 0.8963, 0.4807], ["O", "4a", 0.0533, 0.0245, 0.156], ["O", "4a", 0.1716, 0.793, 0.5827], ["N", "4a", 0.032, 0.1086, 0.4673], ["N", "4a", 0.1606, 0.7931, 0.7375], ["N", "4a", 0.1797, 0.9832, 0.4336], ["N", "4a", 0.2312, 0.1407, 0.1577], ["N", "4a", 0.2225, 0.1309, 0.3179]], "relaxed_in": "r²SCAN+rVV10", "starting_structure": "a measured one from the Crystallography Open Database"}, "ground_state": {"method": "r²SCAN+rVV10", "program": "our DFT code", "energy_above_hull_meV_per_atom": 576, "magnetic_order": "none"}, "notes_on_the_results": {"notes": ["What a shell has below the lowest energy that is counted, as in the 2s bands of N, O and F, is left out, so its count can be short. That limit may run through a band here, so the marks and centres of C 2p and H 1s may depend on it.", "The remaining notes are on the crystal's structure and ground state.", "Its volume ends 6% smaller than in the measured structure from which it began. The calculation leaves out thermal and zero-point expansion.", "Another structure of this formula, a measured one (COD 4037665) in space group Iba2, made of separate C₂H₃O₂N₅ molecules whose atoms are bonded differently, lies 22 meV per atom below the crystal."]}, "run_times": {"this_property": ["Our DFT code, r²SCAN+rVV10 single point with density of states (48 atoms, 72 k-points, 384-point k-mesh for the density of states): 2.9 min on 16 vCPUs (Intel Xeon)."]}}